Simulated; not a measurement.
{"formula": "Sr2PdAu3Ge4", "space_group": "P-4m2", "property": "orbital make-up of the electronic states", "method": {"name": "r²SCAN, with Löwdin's projections of the states", "program": "our DFT code", "known_error": "In our tests on 61 crystals, our DFT code and VASP agreed within 0.05 eV on a centre and 1 point on a share nine times in ten, but another choice of orbitals often changes a share by 10 to 60% of itself, and typically moves a centre by 0.1 eV, or by 0.3 for an early metal's d and 0.7 for a metal's p."}, "notes": ["Our DFT code projects the states on free atoms' orbitals, made orthogonal by Löwdin's method, and our own script averages over energy, so counts and shares are approximate.", "A shell's centre is the mean energy of the middle 80% of its filled states, over all its element's atoms, and its marks are the means around their 10% and 90% points. Its count includes its share of the bonds, so a formally empty shell has one too.", "Energies are from the Fermi level, and states are counted down to −12 eV, or −17 for Ge 4s and Ge 4p. A shell may have gaps between its marks, so its centre is a mean and needn't be a level. Weight in a distant band can pull a mark far out, and the centre too.", "Densities of states are of both spins, and are converged to about 5%, except beside narrow peaks and in dips. Those at the Fermi level are averaged over about 0.1 eV, so beside a steep edge they take in its tail.", "The rest of the states lies in shells that aren't named, such as most elements' outer s, or in no orbital, as between the atoms. Most metals' empty p shells aren't projected on, so their neighbours' counts and shares take in part of that weight.", "The empty d shell of Sr is projected on for the shares, and not for the counts.", "The d shell of Sr is wide enough to take in part of the neighbours' states, so its weight at the Fermi level can be too high.", "These states are calculated without spin–orbit coupling, which would split Au 5d."], "structure": {"cell": {"a": 4.494, "c": 10.454}, "sites": [["Sr", "2g", 0, 0.5, 0.247], ["Pd", "1a", 0, 0, 0], ["Au", "1b", 0.5, 0.5, 0], ["Au", "2g", 0, 0.5, 0.6334], ["Ge", "1c", 0.5, 0.5, 0.5], ["Ge", "1d", 0, 0, 0.5], ["Ge", "2g", 0, 0.5, 0.8786]], "relaxed_in": "r²SCAN", "starting_structure": "a calculated one from the Alexandria database"}, "values": {"filled_shells": {"Pd 4d": {"electrons_per_atom": 9.3, "centre_eV": -3.17, "lower_mark_eV": -4.6, "upper_mark_eV": -1.6}, "Au 5d": {"electrons_per_atom": 9.6, "centre_eV": -5.27, "lower_mark_eV": -6.3, "upper_mark_eV": -3.5}, "Ge 4s": {"electrons_per_atom": 1.6, "centre_eV": -8.55, "lower_mark_eV": -10.7, "upper_mark_eV": -2.3}, "Ge 4p": {"electrons_per_atom": 3.1, "centre_eV": -3.21, "lower_mark_eV": -6.4, "upper_mark_eV": -0.5}}, "states_at_the_fermi_level_per_eV_per_atom": 0.45, "mean_states_per_eV_per_atom_in_ranges_from_the_fermi_level": {"−1.5 to 0 eV": 0.48, "−0.3 to 0 eV": 0.48, "0 to 0.3 eV": 0.38, "0 to 1.5 eV": 0.33}, "shares_at_the_fermi_level_percent": {"Ge 4p": 47, "Sr 4d": 18, "Au 5d": 9, "Pd 4d": 9, "Ge 4s": 7, "the rest": 9}, "states_at_the_fermi_level_per_eV_per_atom_of_its_element": {"Sr 4d": 0.41, "Pd 4d": 0.39, "Au 5d": 0.14, "Ge 4s": 0.079, "Ge 4p": 0.54}}, "ground_state": {"method": "r²SCAN", "program": "our DFT code", "energy_above_hull_meV_per_atom": 12, "magnetic_order": "none"}, "notes_on_the_results": {"notes": ["Within 1.5 eV of the Fermi level the density of states, per eV and atom and averaged over about 0.1 eV, is highest (0.63) at −1.40 eV. Within 1.5 eV of the Fermi level it is lowest (0.24) at +1.00 eV."]}, "run_times": {"this_property": ["Our DFT code, r²SCAN single point with density of states, 2 runs (10 atoms, 256 k-points, 1,575-point k-mesh for the density of states): 33 to 38 s each on 16 vCPUs (AMD EPYC).", "Of these, the runs added for the analysis of the shells (methods run: r²SCAN) used 8.8 vCPU-minutes.", "Of these, the runs added for the analysis of the Fermi level (methods run: r²SCAN) used 10 vCPU-minutes.", "A calculation may also rest on runs that weren't added for it."]}}